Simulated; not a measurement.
{"formula": "Nb2IrPd", "space_group": "P4/mmm", "property": "Mössbauer parameters", "of": {"nucleus": "193Ir"}, "method": {"name": "r²SCAN", "program": "dft", "known_error": "These runs use's own PAW data, which differ from the ground state's."}, "notes": ["Spin–orbit coupling is left out, which can move the gradients at and beside Ir. In our tests it moved some heavy elements' by next to nothing, and Bi's in Bi₂Se₃ by over half."], "values": {"sites": {"Ir": {"isomer_shift_mm_per_s": 1.22, "quadrupole_splitting_mm_per_s": 0.59, "Vzz_1e21_V_per_m2": 3.85, "asymmetry": 0, "Vzz_axis": "along c"}}}, "structure": {"cell": {"a": 2.828, "c": 8.002}, "sites": [["Nb", "2g", 0, 0, 0.2411], ["Ir", "1c", 0.5, 0.5, 0], ["Pd", "1d", 0.5, 0.5, 0.5]], "relaxed_in": "r²SCAN", "starting_structure": "a calculated one from the Alexandria database"}, "ground_state": {"method": "r²SCAN", "program": "dft", "energy_above_hull_meV_per_atom": 38, "magnetic_order": "none"}, "notes_on_the_results": {"notes": ["The parameters are for atoms at rest. Velocities are for the γ ray of 73 keV. The splitting has the sign of eQVzz, for the ground level's tabulated quadrupole moment Q of +751 mb (Stone, IAEA, INDC(NDS)-0833, 2021).", "By Löwdin's projections in the DFT code, Ir's d orbitals hold 7.85 electrons, and dxy + dx²−y² − (dxz + dyz)/2 − dz² is +0.07, with z along the axis of Vzz. These counts move charge from anions to cations, so they compare only between sites with like neighbours, and to about 0.03 electron. A positive imbalance makes Vzz more positive, but uneven p orbitals, which aren't counted, often outweigh it.", "The isomer shift is against Ir metal, from the density at the nucleus by a straight line that is fitted to the measured shifts of 7 sites. So few sites make the known error itself unsure, and five of them are complex ions, which we calculated in salts of our own choice."]}, "run_times": {"this_property": ["r²SCAN single point with electric field gradients (4 atoms, 15,680 k-points): 43 s on 4 vCPUs (Intel Xeon).", "r²SCAN single point with electric field gradients on a coarser k-mesh as a check (4 atoms, 6,174 k-points): 56 s on 4 vCPUs (Intel Xeon).", "r²SCAN single point (4 atoms, 3,380 k-points): 25 s on 4 vCPUs (AMD EPYC).", "Together these used 8.3 vCPU-minutes."]}}